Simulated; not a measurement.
{"reaction": "GeH3Br → GeH3 + Br", "what": "Loss of Br from bromogermane as a radical, in the gas", "about": "Each species is calculated as one uncharged molecule in vacuum, in its lowest form found, whatever its form in a real solid, liquid or vapour. Molecules are chosen to fill series, and some have never been made.", "series": ["Loss of Br from MH3Br as a radical, in the gas", "Loss of X from GeH3X as a radical, in the gas", "Loss of Br from GeBrZ3 as a radical, in the gas", "Loss of Br from GeBrₙH₄₋ₙ as a radical, in the gas"], "method": {"program": "The DFT code, in Gaussian basis sets, with all electrons and scalar relativity (X2C).", "structures": "Shapes, conformers and spins were searched with the learned potential OrbMol-v2. The lowest few of each spin were then relaxed in PBE0-D3(BJ), which also gave the harmonic vibrations. That used x2c-TZVPPall on C and H, and the energies' basis on other atoms.", "energies": "Single points on those structures, each with a search for lower electronic states, in x2c-TZVPPall (quadruple zeta from K on) with added diffuse functions, and with no counterpoise correction. Open shells are unrestricted, and so is a singlet where that lowers it. Each species has the spin that is lowest in ωB97M-V, which is the main method. ωB97M(2) is a double hybrid.", "CCSD(T)": "On restricted Hartree–Fock orbitals, in x2c-TZVPPall, plus MP2's change on going to x2c-QZVPPall with added diffuse functions. Hf to Hg instead have cc-pwCVTZ-PP and cc-pwCVQZ-PP, with core potentials. The valence is correlated, with any shells just under it, and the rest is frozen. It isn't extrapolated to a complete basis.", "thermal_terms": "An ideal gas at 1 bar, of rigid rotors with PBE0-D3(BJ)'s unscaled harmonic vibrations. The entropy of modes under about 100 cm⁻¹ is damped by Grimme's formula. Only one conformer counts, so entropies and free energies of floppy molecules are rough. All the methods share these terms, and the spin–orbit shift.", "charges_and_bond_orders": "Intrinsic charges and spin populations come from the DFT code's own form of intrinsic atomic orbitals, and bond orders are Wiberg–Mayer indices in similar orbitals.", "spin_orbit_coupling": "Only degenerate radicals' first-order lowering is counted, from their PBE0 orbitals, or for a free atom from the DFT code's built-in PBE atom."}, "check_against_measurements": "On 36 measured main-group bond enthalpies (nearly all to H, halogens or alkyls, and none of them to Ga or In), ωB97M-V is off by a mean of 10 kJ/mol (3.1%), and passes the marks that were set beforehand. Its changes between like molecules are 18% off, and 40 of the 40 clear ones have the right sign. The other methods' mean errors are PBE0-D3(BJ) 4.7% on 39, r²SCAN-D4 5.4% on 39, ωB97M(2) 3.3%, CCSD(T) 3.3% on 38. Cases that the two ωB97M functionals were probably fitted to don't count for those.", "check_of_the_search": "Of 139 random reactions that were searched again, with 2.5 times the effort and other random starts, 0 of 263 species and 2 of 32 saddles came out over 4 kJ/mol lower. The largest fall in a barrier was 41 kJ/mol (13%). The reaction enthalpies moved by a mean of 0.1 kJ/mol (0.04%). That leaves out 1 whose repeat hadn't ended.", "products_less_reactants": {"enthalpy_at_298_K_kJ_per_mol": {"ωB97M-V": 331.9, "PBE0-D3(BJ)": 340.0, "r²SCAN-D4": 337.5, "ωB97M(2)": 344.1, "CCSD(T)": 340.5}, "agreement": "The 5 values agree on its sign. They span 12 kJ/mol, or 4% of ωB97M-V's.", "its_parts_kJ_per_mol": {"ωB97M-V electronic energy": 353.7, "spin–orbit shift": -15.4, "PBE0-D3(BJ) zero-point energy": -10.6, "heating to 298 K": 4.3}, "PBE0-D3(BJ)_entropy_at_298_K_J_per_mol_K": 129, "ωB97M-V_Gibbs_energy_at_1_bar_kJ_per_mol": {"298 K": 293, "500 K": 267, "700 K": 241}, "D3(BJ)_dispersion's_part_of_PBE0's_value_kJ_per_mol": 4.4}, "the_broken_bond_in_PBE0-D3(BJ)": {"ligand": "Br", "distances_Å": {"Ge–Br": 2.306}, "bond_order": 0.94, "relaxed_force_constant_N_per_m": 208, "ligand's_intrinsic_charge_e": -0.28, "ligand's_Bader_charge_e": -0.5, "electronic_energy_to_part_the_unrelaxed_fragments_kJ_per_mol": 361, "their_relaxation_afterwards_kJ_per_mol": {"the rest": 0, "the ligand": 0}}, "ceilings_on_the_rate": {"method": "A rough ceiling, as no path was searched: the equilibrium constant, times the rate at which the two products would rejoin if every collision of hard spheres 5 Å across did so, and at most kT/h. A barrier to rejoining, a change of spin or the need to line up makes the real rate lower, perhaps by powers of ten. It's the forward rate alone, in the high-pressure limit, so a small molecule at a reactor's pressure can be far slower, and a surface far faster. The rates aren't checked against measurements, and an error of 10 kJ/mol changes one 8-fold at 300 °C. The methods share their entropies, whose error can be tenfold too, and isn't in the spread.", "200 °C": {"log10_of_the_rate_per_s": {"ωB97M-V": -20.1, "PBE0-D3(BJ)": -21.0, "r²SCAN-D4": -20.7, "ωB97M(2)": -21.4, "CCSD(T)": -21.0}, "spread_across_methods_in_powers_of_ten": 1.3, "in_ωB97M-V": {"set_by": "the products' parting", "ΔH_kJ_per_mol": 333, "log10_of_the_prefactor_of_exp(−ΔH/RT)_per_s": 16.6}}, "300 °C": {"log10_of_the_rate_per_s": {"ωB97M-V": -13.7, "PBE0-D3(BJ)": -14.5, "r²SCAN-D4": -14.2, "ωB97M(2)": -14.8, "CCSD(T)": -14.5}, "spread_across_methods_in_powers_of_ten": 1.1, "in_ωB97M-V": {"set_by": "the products' parting", "ΔH_kJ_per_mol": 333, "log10_of_the_prefactor_of_exp(−ΔH/RT)_per_s": 16.6}}, "400 °C": {"log10_of_the_rate_per_s": {"ωB97M-V": -9.3, "PBE0-D3(BJ)": -9.9, "r²SCAN-D4": -9.7, "ωB97M(2)": -10.2, "CCSD(T)": -9.9}, "spread_across_methods_in_powers_of_ten": 0.9, "in_ωB97M-V": {"set_by": "the products' parting", "ΔH_kJ_per_mol": 333, "log10_of_the_prefactor_of_exp(−ΔH/RT)_per_s": 16.5}}}, "species": [{"species": "GeH3Br", "name": "bromogermane", "formula": "H3BrGe", "spin": "singlet", "starts_relaxed": {"by the learned potential": 16, "by DFT, until clearly higher": 3}, "in_PBE0-D3(BJ)": {"bonds_to_the_centre": [{"ligand": "H", "count": 3, "distances_Å": {"Ge–H": 1.523}, "bond_order": 0.95, "relaxed_force_constant_N_per_m": 275, "ligand's_intrinsic_charge_e": -0.07}, {"ligand": "Br", "count": 1, "distances_Å": {"Ge–Br": 2.306}, "bond_order": 0.94, "relaxed_force_constant_N_per_m": 208, "ligand's_intrinsic_charge_e": -0.28}], "angles_degrees": {"Br–Ge–H": [107], "H–Ge–H": [112]}, "centre's_charge_e": {"intrinsic": 0.51, "Bader": 1.46}, "dipole_moment_D": 1.93, "highest_filled_level_eV": -8.21, "orbital_gap_eV": 7.25, "zero_point_energy_kJ_per_mol": 63.2, "entropy_at_298_K_J_per_mol_K": 276, "strongest_harmonic_infrared_bands_[cm⁻¹,km/mol]": [[304, 28], [832, 196], [875, 77], [2168, 52], [2183, 177]], "atoms_Å": "Ge 0.000 0.000 0.000; H -1.447 -0.475 0.031; H 0.464 0.486 1.366; H 0.231 1.048 -1.080; Br 1.300 -1.825 -0.545"}}, {"species": "GeH3", "name": "germanium trihydride", "formula": "H3Ge", "spin": "doublet", "⟨S²⟩_in_ωB97M-V": 0.751, "starts_relaxed": {"by the learned potential": 16, "by DFT, until clearly higher": 3}, "in_PBE0-D3(BJ)": {"bonds_to_the_centre": [{"ligand": "H", "count": 3, "distances_Å": {"Ge–H": 1.531}, "bond_order": 0.98, "relaxed_force_constant_N_per_m": 261, "ligand's_intrinsic_charge_e": -0.07}], "angles_degrees": {"H–Ge–H": [111]}, "centre's_charge_e": {"intrinsic": 0.21, "Bader": 0.98}, "centre's_intrinsic_spin_population": 0.97, "dipole_moment_D": 0.02, "highest_filled_level_eV": -6.28, "orbital_gap_eV": 3.5, "zero_point_energy_kJ_per_mol": 52.6, "entropy_at_298_K_J_per_mol_K": 230, "strongest_harmonic_infrared_bands_[cm⁻¹,km/mol]": [[697, 41], [858, 100], [2096, 14], [2142, 283]], "atoms_Å": "Ge 0.000 0.000 0.000; H -1.111 -0.764 -0.724; H 1.319 -0.076 -0.774; H -0.406 1.453 0.260"}}, {"species": "Br", "name": "bromine atom", "formula": "Br", "smiles": "[Br]", "spin": "doublet", "⟨S²⟩_in_ωB97M-V": 0.752}], "run_times": ["search over shapes, conformers and spins, with the learned potential OrbMol-v2, 2 runs (4 to 5 atoms): 13 to 15 s each on 4 vCPUs (AMD EPYC, Intel Xeon).", "PBE0-D3(BJ) relaxations and vibrations, in the DFT code, 3 runs (1 to 5 atoms): 7 to 115 s each on 4 vCPUs (AMD EPYC, Intel Xeon).", "single points in four functionals, with PBE0's charges and bond orders, in the DFT code, 3 runs (1 to 5 atoms): 12 to 39 s each on 4 vCPUs (AMD EPYC, Intel Xeon).", "CCSD(T) in a triple-zeta basis, and MP2 in a quadruple-zeta one, in the DFT code (5 atoms): 12 s on 8 vCPUs (AMD EPYC).", "CCSD(T) in a triple-zeta basis, and MP2 in a quadruple-zeta one, in the DFT code, 2 runs (1 to 4 atoms): 4 to 5 s each on 4 vCPUs (AMD EPYC).", "PBE0-D3(BJ) single points of the two unrelaxed fragments, in the DFT code (4 atoms): 6 s on 4 vCPUs (AMD EPYC)."]}